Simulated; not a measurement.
{"formula": "ZrGeO4", "space_group": "I4_1/a", "property": "relaxed structure and ground state", "method": {"name": "revPBE+D3", "program": "dft", "in_general": "The crystal is relaxed with density functional theory in a plane-wave PAW code, using revPBE+D3, with spin. That is revPBE, a GGA functional, with the D3(BJ) correction for dispersion forces. DFT starts from a learned potential's guess (PET-MAD or PET-OMat) where that lies near the starting structure, and from the starting structure too where the guess goes far. A few collinear magnetic orders are tried wherever a moment survives, and the relaxation keeps the starting symmetry unless such an order lowers it. All this is at 0 K, for perfectly ordered crystals, without zero-point energy, spin–orbit coupling or a Hubbard U."}, "values": {"volume_Å3_per_atom": 10.57, "density_g_per_cm3": 5.96, "formation_energy_eV_per_atom": -2.514, "band_gap_eV": 3.93, "least_direct_gap_eV": 4.04, "magnetic_order": "none"}, "structure": {"origin_choice": 2, "cell": {"a": 4.89, "c": 10.614}, "sites": [["Zr", "4a", 0, 0.25, 0.125], ["Ge", "4b", 0, 0.25, 0.625], ["O", "16f", 0.1748, 0.0171, 0.2926]], "relaxed_in": "revPBE+D3", "starting_structure": "a measured one from the Crystallography Open Database", "before_relaxation": {"space_group": "I4_1/a", "origin_choice": 2, "cell": {"a": 4.866, "c": 10.55}, "sites": [["Zr", "4a", 0, 0.25, 0.125], ["Ge", "4b", 0, 0.25, 0.625], ["O", "16f", 0.1726, 0.0164, 0.2928]]}}, "measured": ["Measured at an unlisted temperature: a = 4.866 Å and c = 10.550 Å (Ennaciri et al., Materials Research Bulletin 19, 793, 1984; COD 1542115). The relaxed volume is 1.6% larger. In the measured cell, the relaxed fractional coordinates put every atom within 0.02 Å of its measured place."], "notes_on_the_results": {"notes": ["Relaxed ZrGeO₄: space group I4_1/a, 12 atoms in the primitive cell, 10.57 Å³ per atom, 5.96 g/cm³", "Neighbours: Zr has 8 O (4 at 2.14 and 4 at 2.28 Å) [ZrO₈ triangular dodecahedron]. Ge has 4 O at 1.79 Å [GeO₄ tetrahedron, angles 104 to 121°]. O has 1 Ge at 1.79 Å and 2 Zr at 2.14 and 2.28 Å. The shortest Zr–Ge distance is 3.46 Å, Zr–Zr 3.61 Å and Ge–Ge 3.61 Å.", "Formation energy: −2.514 eV per atom, from hcp Zr (space group P6_3/mmc), Ge (space group Fd-3m) and O₂ molecules.", "Magnetism: no moments survive from a start with parallel spins.", "Band gap (revPBE+D3): 3.93 eV, indirect, from Γ to a point near k = (0.58, 0.12, 0.02). The least direct gap is 4.04 eV, at a point near k = (0.59, 0.11, 0). Here k is in the reciprocal axes of the conventional cell."]}, "run_times": {"this_calculation": ["revPBE+D3 single point, 2 runs (12 atoms): 8 s (75 k-points, spin-polarised) and 20 s (288 k-points) on 4 vCPUs (Intel Xeon).", "revPBE+D3 relaxation (12 atoms, 75 k-points, 5 steps): 13 s on 4 vCPUs (Intel Xeon).", "revPBE+D3 single point with band energies, 3 runs (12 atoms, 75 k-points): from 7 s (bands at 19 k-points) to 19 s (bands at 81 k-points) on 4 vCPUs (Intel Xeon), summing to 36 s.", "s-dftd3, D3 dispersion energies at several volumes (12 atoms): 2 s on 4 vCPUs (AMD EPYC).", "Together these used 5.3 vCPU-minutes."]}}